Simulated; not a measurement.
{"formula": "La3Sc2Mg3", "space_group": "Immm", "property": "plasma frequency and Fermi velocity", "method": {"name": "r²SCAN", "program": "The DFT code and BoltzTraP2 26.3.1", "known_error": "In our tests on 28 metals, its plasma frequencies missed the measured ones by 13% in the median and were mostly too high, most of all in the magnets Fe and FeSn, at 1.7 and 2.6 times the measured."}, "notes": ["BoltzTraP2 interpolated the bands from 3825 irreducible k-points. The sums over the Fermi surface are at 300 K, without spin–orbit coupling. The plasma frequency is Drude's, unscreened. All electrons are taken to have one mean free path λ, which isn't calculated. Correlations that make electrons heavier are left out.", "These are the figures of the magnetic order that is given, and can change much with that order.", "The remaining notes are on the crystal's structure and ground state.", "r²SCAN can give a metal moments that are too large, or that the real one lacks, and can choose the wrong order."], "values": {"plasma_frequency_eV": 2.02, "rms_fermi_velocity_1e5_m_per_s": 1.99, "resistivity_times_mean_free_path_1e-16_ohm_m2": 26.5, "lowest_plasma_frequency_eV": 0.84, "highest_plasma_frequency_eV": 2.5, "resistivity_times_mean_free_path_along_best_axis_1e-16_ohm_m2": 18.7, "resistivity_times_mean_free_path_along_worst_axis_1e-16_ohm_m2": 124}, "structure": {"cell": {"a": 3.726, "b": 5.643, "c": 22.492}, "sites": [["La", "2a", 0, 0, 0], ["La", "4j", 0.5, 0, 0.3702], ["Sc", "4i", 0, 0, 0.239], ["Mg", "2c", 0.5, 0.5, 0], ["Mg", "4j", 0.5, 0, 0.1288]], "relaxed_in": "r²SCAN", "starting_structure": "a calculated one from the Alexandria database"}, "ground_state": {"method": "r²SCAN", "program": "dft", "energy_above_hull_meV_per_atom": 64, "magnetic_order": "antiferromagnetic"}, "notes_on_the_results": {"notes": ["The plasma frequency is 2.50 eV along a, 2.31 along b and 0.84 along c, with a root mean square of 2.02. On their own k-mesh, these sums have 1.17 states per eV and atom at the Fermi level.", "The resistivity times λ is 18.7 × 10⁻¹⁶ Ω m² along a, 19.3 along b and 124 along c, with a harmonic mean of 26.5."]}, "run_times": {"this_property": ["r²SCAN single point with band energies, 18 runs (16 atoms, 240 k-points, spin-polarised): from 83 s (bands at 48 k-points) to 4.2 min (bands at 320 k-points) on 16 vCPUs, summing to 51 min.", "BoltzTraP2, band interpolation and Boltzmann transport, 5 runs (16 atoms, 26 bands): from 3 s (48 irreducible k-points) to 18 s (1,458 irreducible k-points) on 4 vCPUs (AMD EPYC), summing to 34 s.", "BoltzTraP2, band interpolation and Boltzmann transport (16 atoms, 26 bands, 3,825 irreducible k-points): 57 s on 32 vCPUs (Intel Xeon).", "Together these used 14 vCPU-hours."]}}